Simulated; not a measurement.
{"formula": "CaIrSn5", "space_group": "P4/mmm", "property": "plasma frequency and Fermi velocity", "method": {"name": "r²SCAN", "program": "The DFT code and BoltzTraP2 26.3.1", "known_error": "In our tests on 28 metals, its plasma frequencies missed the measured ones by 13% in the median and were mostly too high, most of all in the magnets Fe and FeSn, at 1.7 and 2.6 times the measured."}, "notes": ["BoltzTraP2 interpolated the bands from 1920 irreducible k-points. The sums over the Fermi surface are at 300 K, without spin–orbit coupling. The plasma frequency is Drude's, unscreened. All electrons are taken to have one mean free path λ, which isn't calculated. Correlations that make electrons heavier are left out.", "The remaining notes are on the crystal's structure and ground state.", "r²SCAN puts grey tin, the reference for Sn, about 0.1 eV per atom too far below white tin, the metal (against the real difference in Mehl et al., arXiv:2010.07168). So a metal's formation energy can be about 0.1 eV too high for each Sn atom, as our fit to measured intermetallics also finds, with a wide scatter. That changes its energy above the hull only where elemental Sn is a competing phase."], "structure": {"cell": {"a": 4.669, "c": 7.821}, "sites": [["Ca", "1a", 0, 0, 0], ["Ir", "1b", 0, 0, 0.5], ["Sn", "1c", 0.5, 0.5, 0], ["Sn", "4i", 0, 0.5, 0.3045]], "relaxed_in": "r²SCAN", "starting_structure": "a calculated one from the Alexandria database"}, "values": {"plasma_frequency_eV": 4.3, "rms_fermi_velocity_1e5_m_per_s": 7.58, "resistivity_times_mean_free_path_1e-16_ohm_m2": 21.3, "lowest_plasma_frequency_eV": 4.25, "highest_plasma_frequency_eV": 4.33, "resistivity_times_mean_free_path_along_best_axis_1e-16_ohm_m2": 21.3, "resistivity_times_mean_free_path_along_worst_axis_1e-16_ohm_m2": 21.3}, "ground_state": {"method": "r²SCAN", "program": "dft", "energy_above_hull_meV_per_atom": 107, "magnetic_order": "none"}, "notes_on_the_results": {"notes": ["The plasma frequency is 4.33 eV in the ab plane and 4.25 along c, with a root mean square of 4.30. On their own k-mesh, these sums have 0.30 states per eV and atom at the Fermi level."]}, "run_times": {"this_property": ["r²SCAN single point with band energies, 2 runs (7 atoms, 294 k-points): 17 s (bands at 50 k-points) and 17 s (bands at 126 k-points) on 4 vCPUs (Intel Xeon).", "r²SCAN single point with band energies, 7 runs (7 atoms, 294 k-points): from 8 s (bands at 292 k-points) to 25 s (bands at 1,920 k-points) on 16 vCPUs (AMD EPYC), summing to 83 s.", "BoltzTraP2, band interpolation and Boltzmann transport, 5 runs (7 atoms, 5 bands): from 6 s (50 irreducible k-points) to 37 s (1,920 irreducible k-points) on 4 vCPUs (AMD EPYC), summing to 70 s.", "Together these used 29 vCPU-minutes."]}}